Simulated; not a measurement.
{"formula": "Rb3La3PaS8", "space_group": "R-3m", "property": "refractive index and optical absorption", "method": {"name": "r²SCAN+rVV10 by independent particles, moved to HSE06's gap, without excitons, local fields, phonons or spin–orbit coupling", "program": "dft", "known_error": "We have no test on magnets, and in our tests on 54 other crystals with direct gaps over 1.2 eV, it missed the refractive index measured below the gap by 3% on average."}, "notes": ["Spin–orbit coupling, which is left out, splits a partly filled f shell, and may change the gap and this spectrum markedly.", "The onsets share the error of HSE06's gap. We have no test on such magnets, and in our tests on four magnetic dioxides of actinides HSE06 missed the measured gap by 0.3 eV on average.", "The remaining notes are on the crystal's structure and ground state.", "Few compounds of Pa have been made, so a missing competing phase is likelier than usual.", "A partly filled 5f shell has several states in r²SCAN, and a calculation can end in one that is up to 0.1 eV per atom above the lowest, with another gap and another ranking of the magnetic orders.", "r²SCAN puts the filled 5f levels of protactinium too high and the empty ones too low, so the real gap may be much wider than r²SCAN's.", "With spin–orbit coupling a gap in r²SCAN+rVV10 is usually too narrow, so it needn't be nearer the real one than the gap without.", "r²SCAN+rVV10 can choose the wrong magnetic order, or give one to a crystal that really has none."], "caution": "The crystal's structure or ground state is in some doubt; see the notes after the results.", "structure": {"cell": {"a": 8.488, "c": 23.026}, "sites": [["Rb", "9d", 0.5, 0, 0.5], ["La", "9e", 0.5, 0, 0], ["Pa", "3a", 0, 0, 0], ["S", "6c", 0, 0, 0.2669], ["S", "18h", 0.1585, 0.8415, 0.0638]], "relaxed_in": "r²SCAN+rVV10", "starting_structure": "a calculated one from the Alexandria database"}, "values": {"refractive_index_at_long_wavelengths": 2.06, "electronic_permittivity": 4.23, "refractive_index_at_589_nm": 2.12, "refractive_index_at_589_nm_by_polarisation": {"across c": 2.18, "along c": 1.98}, "birefringence_at_long_wavelengths": 0.14, "birefringence_at_589_nm": 0.203, "abbe_number": null, "onset_of_direct_absorption_at_1_per_μm_eV": 2.03, "onset_above_band_gap_eV": 0.21, "onset_of_direct_absorption_at_10_per_μm_eV": 4.62, "direct_absorption_at_589_nm_per_μm": 1.4, "efficiency_of_an_ideal_solar_cell_0.5_μm_thick_by_direct_absorption_percent": 14.7}, "ground_state": {"method": "r²SCAN+rVV10", "program": "dft", "energy_above_hull_meV_per_atom": 28, "magnetic_order": "ferromagnetic", "kind_of_order_is_decided_in_this_method": false}, "notes_on_the_results": {"notes": ["Every transition is moved up by 1.26 eV, which makes the least direct gap 1.83 eV, as in HSE06. That is also its band gap.", "The transition across r²SCAN+rVV10's least direct gap, at Γ, is weak: its Kane energy 2|p|²/m is 0.01 eV, as a mean over polarisations (0.00 across c and 0.04 along c). The first transition at that point whose mean Kane energy is 1 eV or more lies 2.64 eV higher.", "The polarisations' onsets lie close together: their spread, from where one reaches 1 per μm to where all do, is 0.04 eV.", "Up to 9 eV, the mean ε₂, smoothed by 0.1 eV, has peaks of 0.29 at 2.5 eV, 5.3 at 5.2 eV and 6.2 at 8.2 eV.", "Light of 589 nm lies above the direct gap, so the index there is the real part of a complex one, which we haven't tested and which can change fast with the wavelength. The mean index doesn't rise from 656 nm to 486, where it is 2.15 and 2.12, so it has no Abbe number.", "Sunlight (AM1.5G) offers 18.9 mA/cm² above the band gap of 1.83 eV, of which a film 500 nm thick on a mirror, with no reflection at its front, absorbs 10.6. With only the radiative loss of a perfect absorber with that gap, a film's efficiency would be 14.7%. That is as uncertain as the absorption near the edge.", "The shift exceeds the gap that it corrects, so the strength of the absorption near the edge is uncertain. Where that absorption is strong, the index is uncertain too, even at long wavelengths. In a magnet one shift for all transitions is crude, and those within an ion's own shell, which colour many such crystals, are missing. With Pa, spin–orbit coupling could lower the edge by anything from almost nothing to about 1.2 eV, and no value from this spectrum is corrected for that. If p, d or f levels of Pa form a band edge, spin–orbit coupling mixes them, which can brighten a weak or forbidden transition, though not one that parity forbids. r²SCAN+rVV10 misplaces the f levels of La and Pa, so the transitions from or to them are unreliable.", "The remaining notes are on the crystal's structure and ground state.", "The ground state's moments on protactinium are the spins alone, without the orbital moments that spin–orbit coupling brings. The real moments on protactinium, and their order, may be quite different, or they may vanish.", "The magnetic order is undecided, since the lowest states are too close to rank with confidence. The spins lie 8.5 Å or more apart and hardly couple, so they would be paramagnetic at all but the lowest temperatures.", "The gap depends on the order: in r²SCAN+rVV10 and on the same k-points, another state, with opposed spins and no net moment, has a gap that is 0.05 eV wider."]}, "run_times": {"this_property": ["HSE06 single point with band energies, 2 runs (15 atoms, 16 k-points, bands at 2 k-points, spin-polarised): 1.8 to 2.9 min each on 16 vCPUs.", "PBEsol+U single point, 6 runs (15 atoms, 9 k-points, spin-polarised): 11 s to 5.1 min each on 4 vCPUs (Intel Xeon), summing to 15 min.", "PBEsol+U search for the lowest filling of the orbitals (15 atoms, 9 k-points, spin-polarised, light settings): 2.5 min on 4 vCPUs (Intel Xeon).", "r²SCAN+rVV10 single point with independent-particle optics, 2 runs (15 atoms, 128 k-points, spin-polarised): 79 s (1 k-point for the optics, 73 empty bands) and 10 min (131 empty bands, k·p interpolation between the k-points) on 16 vCPUs (Intel Xeon).", "Together these used 5.5 vCPU-hours."]}}